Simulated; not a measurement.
{"title": "Co-reactant's ligand exchange, on α-cristobalite SiO₂(101) with 4.9 single silanols per nm²: first FeCp₂ binds at O–H and loses Cp as CpH; and in this step H₂ replaces the grafted group's Cp with H, releasing CpH", "sort": "co-reactant's ligand exchange", "process": "Steps of this sort occur in a co-reactant's half-cycle of atomic layer deposition. These molecules and this surface are one of many combinations that were calculated for comparison, and need not be a working process.", "equation": "O–Fe(C₅H₅)* + H₂ → O–FeH* + CpH", "notation": "A star marks what is bound to the surface. The atoms before a grafted atom count the surface's hydrogens that its ligands have taken, and it may be bonded to more. Cp is cyclopentadienyl.", "surface": "α-cristobalite SiO₂(101) with 4.9 single silanols per nm², carrying the product of O–H* + FeCp₂ → O–Fe(C₅H₅)* + CpH. Its Fe atom is bonded to one O and one OH of the face's own", "molecules": ["FeCp₂, bis(cyclopentadienyl)iron", "H₂, hydrogen", "CpH, cyclopentadiene"], "series": [{"series": "on α-cristobalite SiO₂(101) with 4.9 single silanols per nm²: first M(C₅H₅)₂ binds at O–H and loses Cp as CpH; and in this step H₂ replaces the grafted group's Cp with H, releasing CpH", "what_changes": "the central atom M", "here": "Fe"}, {"series": "on α-cristobalite SiO₂(101) with 4.9 single silanols per nm²: first FeL₂ binds at O–H and loses L as HL; and in this step H₂ replaces the grafted group's L with H, releasing HL", "what_changes": "the ligand L", "here": "Cp"}, {"series": "on α-cristobalite SiO₂(101) with 4.9 single silanols per nm²: first FeCp₂ binds at O–H and loses Cp as CpH; and in this step HY replaces the grafted group's Cp with Y, releasing CpH", "what_changes": "the molecule HY", "here": "H₂"}], "method": {"slab": "The slab was cut from the bulk crystal, with two sheets of tetrahedra. Its lowest layers are held at the bulk's places, and their cut bonds are capped with H. Its top was annealed with the learned potential PET-MAD-S 1.6, and r²SCAN+rVV10 then chose among several forms. The cell has r²SCAN+rVV10's own lattice constants. For this record DFT relaxed all but the 40 held atoms of the slab's 122 (FeSi₃₂C₅H₂₀O₆₄), in a periodic cell of 12.86 by 12.86 Å at 99° (1.63 nm²) that is 25 Å high.", "dft": "Plane-wave PAW DFT in our DFT code, with a cutoff of 540 eV (around which the plane waves fade out), the Γ point alone, Gaussian smearing of 0.01 eV and a dipole correction. Each gas is one molecule in a box, at the same cutoff. Structures were converged on r²SCAN+rVV10's own forces, to 0.03 eV/Å unless a doubt says otherwise, by our optimiser, in which a learned potential only chooses the next point. Each energy is then a single point with a search for lower electronic states, magnetic ones included. The values in HSE06-D3(BJ), rev-vdW-DF2, RPBE and ωB97M-V are such single points on r²SCAN+rVV10's structures, and not those methods' own minima or saddles. RPBE has no dispersion term, so can put a state that dispersion binds, as it does a large adsorbed molecule, far too high.", "search": "Paths were searched with the potential PET-MAD (PET-MAD-S 1.6, learned from r²SCAN without spin), with D3(BJ) added. From 2 choices of reacting atoms it relaxed 195 poses with the bonds half made, tried to climb from 7 of them to saddles, and drove the bonds from 20 other starts, and found 13 paths, repeats included. A second learned potential made 124 further searches for saddles and relaxed 200 poses of the adsorbed gas. The path that is given began as the second potential's proposal. 4 of the lowest paths were then tried in DFT. The record gives one that runs downhill from the gas if there is one, and otherwise the lowest, preferring those without side reactions. Each saddle has a negative curvature in DFT, and was followed down on both sides. A lower path, or another reaction altogether, may exist. Any barrier between the gas and the path's start wasn't searched for in DFT.", "zero_point_terms": "They are harmonic, from the vibrations of 13 atoms at and around the reacting bonds, with all the others held. Each is for r²SCAN+rVV10's own states, and needn't suit a method whose value is between others.", "warnings": "The optimiser's points go through the program's interface for dynamics, which can warn of a trajectory's energy whenever the search jumps to an unrelated structure. A real change of electronic state at a given structure shows against its single point, and is then listed as a doubt."}, "known_errors": ["This sort of step missed our check against measurements. Against 4 measured apparent activation energies, of silanes with silica's OH and of water with Al–CH₃, with zero-point terms added, r²SCAN+rVV10 was off by 0.27 eV on average (31% of their mean size), and too low in 2. On the same structures the error was 0.26 eV (30%) in HSE06-D3(BJ), 0.28 eV (33%) in rev-vdW-DF2, 0.48 eV (56%) in RPBE. Of 5 differences over 0.3 eV between those cases, r²SCAN+rVV10 had the right sign in 3, and was off by 0.45 eV (55%) on average. One reference was measured in supercritical CO₂, and one is our slope through two measured rates. No barrier of a metal precursor, or on a nitride, was checked. As a rough test of energies, one molecule's ligand exchanges in r²SCAN+rVV10 released this share of a whole cycle's measured heat, which includes the film's condensation: 72% for Al₂O₃.", "In 97 random steps of this kind, searched with one potential, a second search with twice the tries found a path more than 0.1 eV lower, or one with no barrier, in 16, where barriers averaged 0.9 eV. Three slower ones hadn't ended, and neither search can find a mechanism that wasn't among its routes.", "On our structures, mostly of non-metals, VASP's single points repeated 133 of r²SCAN+rVV10's barriers to 0.008 eV on average (1% of their mean size), and 159 reaction energies to 0.012 eV (1%). A finer k-mesh moved such values by under 0.01 eV on average (under 1%), and by 0.17 eV at most.", "Energies are electronic ones, extrapolated to no smearing, with no zero-point, thermal or entropy terms and no spin–orbit coupling. They hold for this slab and coverage, and the slab's size wasn't varied for this case."], "reacting_bonds": {"site_and_mechanism": "at the grafted Fe, with the molecule's hydrogen going straight to the C₅H₅", "bonds_to_form": ["H124–C113", "Fe112–H123"], "bonds_to_break": ["H123–H124"], "bonds_free_to_break_or_stay": ["Fe112–C113", "Fe112–C114", "Fe112–C115", "Fe112–C116", "Fe112–C117"]}, "outcome": "One saddle was found on the path. The path's largest rise is from the path's start to the products apart.", "values": [{"quantity": "barrier", "definition": "The energy of the saddle less that of the path's start.", "eV": {"r²SCAN+rVV10": 1.08, "HSE06-D3(BJ)": 1.15, "rev-vdW-DF2": 1.01, "RPBE": 0.91, "ωB97M-V": 1.41}, "agreement": "The slab's 4 methods with dispersion span 0.40 eV, or 37% of r²SCAN+rVV10's value.", "zero_point_term_to_add_eV": {"r²SCAN+rVV10": -0.06}}, {"quantity": "saddle's energy from the gas", "definition": "The energy of the saddle less that of the reactants apart. It's negative where the saddle lies below the gas's level.", "eV": {"r²SCAN+rVV10": 1.02, "HSE06-D3(BJ)": 1.09, "rev-vdW-DF2": 1.0, "RPBE": 1.1, "ωB97M-V": 1.36}, "agreement": "The slab's 4 methods with dispersion agree on the sign, and span 0.36 eV, or 35% of r²SCAN+rVV10's value. RPBE, without dispersion, has the same sign as r²SCAN+rVV10.", "zero_point_term_to_add_eV": {"r²SCAN+rVV10": 0.06}}, {"quantity": "reverse barrier", "definition": "The energy of the saddle less that of the path's end.", "eV": {"r²SCAN+rVV10": 0.79, "HSE06-D3(BJ)": 0.74, "rev-vdW-DF2": 0.75, "RPBE": 0.74, "ωB97M-V": 0.86}, "agreement": "The slab's 4 methods with dispersion span 0.12 eV, or 15% of r²SCAN+rVV10's value.", "zero_point_term_to_add_eV": {"r²SCAN+rVV10": -0.13}}, {"quantity": "largest rise", "definition": "Each method's own largest rise from one state to a later one, between the reactants and the products, among the states that it calculated. In r²SCAN+rVV10 it's from the path's start to the products apart.", "eV": {"r²SCAN+rVV10": 1.38, "HSE06-D3(BJ)": 1.18, "rev-vdW-DF2": 1.28, "RPBE": 1.1, "ωB97M-V": 1.41}, "agreement": "The slab's 4 methods with dispersion span 0.23 eV, or 17% of r²SCAN+rVV10's value.", "zero_point_term_to_add_eV": {"r²SCAN+rVV10": 0.03}}, {"quantity": "adsorption energy", "definition": "The energy of the path's start less that of the reactants apart. It's negative where the gas binds, before it reacts. Only places near the reacting sites were searched.", "eV": {"r²SCAN+rVV10": -0.06, "HSE06-D3(BJ)": -0.05, "rev-vdW-DF2": -0.02, "RPBE": 0.19, "ωB97M-V": -0.05}, "agreement": "The slab's 4 methods with dispersion agree on the sign, and span 0.04 eV. RPBE, without dispersion, has the opposite sign to r²SCAN+rVV10.", "zero_point_term_to_add_eV": {"r²SCAN+rVV10": 0.12}}, {"quantity": "reaction energy", "definition": "The energy of the products apart less that of the reactants apart. It's negative where the step releases energy. The surface after was relaxed from this path's end, and may not be in its lowest form.", "eV": {"r²SCAN+rVV10": 1.32, "HSE06-D3(BJ)": 1.12, "rev-vdW-DF2": 1.26, "RPBE": 0.89, "ωB97M-V": 1.14}, "agreement": "The slab's 4 methods with dispersion agree on the sign, and span 0.20 eV, or 15% of r²SCAN+rVV10's value. RPBE, without dispersion, has the same sign as r²SCAN+rVV10.", "zero_point_term_to_add_eV": {"r²SCAN+rVV10": 0.15}}, {"quantity": "reaction energy before anything leaves", "definition": "The energy of the path's end less that of the reactants apart.", "eV": {"r²SCAN+rVV10": 0.24, "HSE06-D3(BJ)": 0.36, "rev-vdW-DF2": 0.24, "RPBE": 0.37, "ωB97M-V": 0.5}, "agreement": "The slab's 4 methods with dispersion agree on the sign, and span 0.26 eV, or 108% of r²SCAN+rVV10's value. RPBE, without dispersion, has the same sign as r²SCAN+rVV10.", "zero_point_term_to_add_eV": {"r²SCAN+rVV10": 0.2}}, {"quantity": "desorption energy of what leaves", "definition": "The energy of the products apart less that of the path's end. It includes the surface's relaxation afterwards, and no barrier to it was searched for.", "eV": {"r²SCAN+rVV10": 1.09, "HSE06-D3(BJ)": 0.76, "rev-vdW-DF2": 1.02, "RPBE": 0.52, "ωB97M-V": 0.64}, "agreement": "The slab's 4 methods with dispersion agree on the sign, and span 0.45 eV, or 41% of r²SCAN+rVV10's value. RPBE, without dispersion, has the same sign as r²SCAN+rVV10.", "zero_point_term_to_add_eV": {"r²SCAN+rVV10": -0.05}}], "rate_constants": {"about": "log₁₀ of rates in s⁻¹ over one saddle at one site, by harmonic transition-state theory. Each takes its method's energies, and r²SCAN+rVV10's quantum vibrations of the atoms that the zero-point terms cover, with those under 50 cm⁻¹ raised to that. The spread is that of the methods with dispersion. It isn't the whole error, since tunnelling, other paths, anharmonic motion and the other atoms' entropy are left out. None is given where a barrier is too low for the theory, or from a molecule that the method binds by under 3kT. They haven't been checked against measurements, and aren't rates of growth or etching.", "tables": [{"of": "From the gas over the saddle. It's for a free site and an ideal gas at 1 Torr, and holds while adsorbed molecules mostly desorb again. None is given where they would mostly fill the site. The products lie above this saddle, so the whole step can be far slower.", "rates": [{"celsius": 100, "log10_per_second": {"r²SCAN+rVV10": -10.2, "HSE06-D3(BJ)": -11.1, "rev-vdW-DF2": -9.8, "RPBE": -11.3, "ωB97M-V": -14.8}, "spread_in_decades": 5.0}, {"celsius": 200, "log10_per_second": {"r²SCAN+rVV10": -7.3, "HSE06-D3(BJ)": -8.0, "rev-vdW-DF2": -7.0, "RPBE": -8.1, "ωB97M-V": -10.9}, "spread_in_decades": 3.9}, {"celsius": 300, "log10_per_second": {"r²SCAN+rVV10": -5.4, "HSE06-D3(BJ)": -6.0, "rev-vdW-DF2": -5.1, "RPBE": -6.1, "ωB97M-V": -8.3}, "spread_in_decades": 3.2}, {"celsius": 400, "log10_per_second": {"r²SCAN+rVV10": -4.0, "HSE06-D3(BJ)": -4.6, "rev-vdW-DF2": -3.8, "RPBE": -4.6, "ωB97M-V": -6.6}, "spread_in_decades": 2.8}]}, {"of": "Backwards from the path's end over the saddle. The molecule can desorb instead, so this doesn't rank gases by how readily they react.", "rates": [{"celsius": 100, "log10_per_second": {"r²SCAN+rVV10": 4.1, "HSE06-D3(BJ)": 4.7, "rev-vdW-DF2": 4.5, "RPBE": 4.7, "ωB97M-V": 3.0}, "spread_in_decades": 1.7}, {"celsius": 200, "log10_per_second": {"r²SCAN+rVV10": 6.0, "HSE06-D3(BJ)": 6.5, "rev-vdW-DF2": 6.4, "RPBE": 6.5, "ωB97M-V": 5.2}, "spread_in_decades": 1.3}, {"celsius": 300, "log10_per_second": {"r²SCAN+rVV10": 7.3, "HSE06-D3(BJ)": 7.7, "rev-vdW-DF2": 7.6, "RPBE": 7.7, "ωB97M-V": 6.6}, "spread_in_decades": 1.1}, {"celsius": 400, "log10_per_second": {"r²SCAN+rVV10": 8.2, "HSE06-D3(BJ)": 8.5, "rev-vdW-DF2": 8.4, "RPBE": 8.5, "ωB97M-V": 7.6}, "spread_in_decades": 0.9}]}]}, "notes": ["A separate search over sites and conformers found no product of this equation alone that lies more than 0.05 eV below this path's.", "HSE06-D3(BJ)'s values are less sure, since the program warned of the surface before the step and the path's start (dispersion reference change)."], "states": {"about": "All of these are r²SCAN+rVV10's, unless a key names another method. An atom's number is its place in the cell, and a bonded neighbour is any atom within about 1.3 times the sum of the covalent radii, which at a saddle can be a mere contact. Energies count from the surface before the step, with any arriving gas far away. An imaginary wavenumber is from DFT's curvature along a direction that the optimiser's model gave, so its size is a lower limit. Stiff vibrations are the harmonic ones above 1300 cm⁻¹, of the atoms around the reacting bonds alone. Atoms' moments are Hirshfeld's. A slab's gap and edges are those of the whole thin slab at its k-points, surface states and underside included, so they aren't the material's own. Where a molecule has no bound empty level, its LUMO is a state of its box. The dipole is the whole cell's, and is positive where its positive end is on top.", "in_order": [{"state": "the surface before the step", "is": "a minimum", "lengths_Å": {"Fe112–C113": 2.2, "Fe112–C114": 2.25, "Fe112–C115": 2.34, "Fe112–C116": 2.35, "Fe112–C117": 2.25}, "bonded_neighbours_Å": {"Fe112": "O98 1.84, O104 2.25, C113 2.20, C114 2.25, C117 2.25, C115 2.34, C116 2.35", "C113": "H118 1.08, C114 1.42, C117 1.43, Fe112 2.20", "C114": "H119 1.08, C115 1.42, C113 1.42, Fe112 2.25", "C115": "H120 1.08, C116 1.41, C114 1.42, Fe112 2.34", "C116": "H121 1.08, C115 1.41, C117 1.42, Fe112 2.35", "C117": "H122 1.08, C116 1.42, C113 1.43, Fe112 2.25"}, "bader_charges_e": {"Fe112": 1.25, "C113": -0.16, "C114": -0.15, "C115": -0.12, "C116": -0.12, "C117": -0.18}, "moments_muB": {"cell": 4.0, "Fe112": 3.48, "O98": 0.13}, "gap_eV": {"r²SCAN+rVV10": 1.81, "HSE06-D3(BJ)": 3.98}, "band_edges_from_the_vacuum_eV": {"r²SCAN+rVV10": {"highest_filled": -4.85, "lowest_empty": -3.04}, "HSE06-D3(BJ)": {"highest_filled": -5.85, "lowest_empty": -1.86}}, "dipole_e_Å": 0.03}, {"state": "the arriving gas", "is": "a molecule of H₂", "lengths_Å": {"H123–H124": 0.74}, "stiff_vibrations_per_cm": [4432], "bonded_neighbours_Å": {"H123": "H124 0.74", "H124": "H123 0.74"}, "bader_charges_e": {"H123": 0.0, "H124": 0.0}, "homo_lumo_gap_eV": {"r²SCAN+rVV10": 10.91, "HSE06-D3(BJ)": 11.49}}, {"state": "the path's start", "is": "a minimum", "energy_eV": -0.06, "lengths_Å": {"H124–C113": 3.24, "Fe112–H123": 1.94, "H123–H124": 0.77, "Fe112–C113": 2.35, "Fe112–C114": 2.21, "Fe112–C115": 2.2, "Fe112–C116": 2.31, "Fe112–C117": 2.41}, "bonded_neighbours_Å": {"Fe112": "O98 1.90, C115 2.20, C114 2.21, C116 2.31, C113 2.35, C117 2.41", "C113": "H118 1.08, C117 1.41, C114 1.42, Fe112 2.35", "C114": "H119 1.08, C113 1.42, C115 1.43, Fe112 2.21", "C115": "H120 1.08, C116 1.42, C114 1.43, Fe112 2.20", "C116": "H121 1.08, C117 1.42, C115 1.42, Fe112 2.31", "C117": "H122 1.08, C113 1.41, C116 1.42, Fe112 2.41", "H123": "H124 0.77", "H124": "H123 0.77"}, "bader_charges_e": {"Fe112": 1.27, "C113": -0.14, "C114": -0.17, "C115": -0.15, "C116": -0.14, "C117": -0.11, "H123": 0.0, "H124": -0.01, "sum over the atoms from the gas": -0.01}, "moments_muB": {"cell": 4.0, "Fe112": 3.44, "O98": 0.12}, "gap_eV": {"r²SCAN+rVV10": 1.98, "HSE06-D3(BJ)": 3.94}, "dipole_e_Å": 0.07}, {"state": "the saddle", "is": "a saddle", "energy_eV": 1.02, "lengths_Å": {"H124–C113": 1.4, "Fe112–H123": 1.7, "H123–H124": 1.16, "Fe112–C113": 2.65, "Fe112–C114": 2.17, "Fe112–C115": 2.23, "Fe112–C116": 2.85, "Fe112–C117": 3.12}, "angles_deg": {"H123–H124–C113": 157, "Fe112–C113–H124": 45, "H124–H123–Fe112": 83, "C113–Fe112–H123": 66, "C114–Fe112–H123": 100, "C115–Fe112–H123": 108, "C116–Fe112–H123": 80, "C117–Fe112–H123": 61}, "imaginary_wavenumber_per_cm": 1222, "bonded_neighbours_Å": {"Fe112": "H123 1.70, O98 1.84, O104 2.25, C114 2.17, C115 2.23", "C113": "H118 1.08, H124 1.40, C117 1.45, C114 1.46", "C114": "H119 1.08, C115 1.41, C113 1.46, Fe112 2.17", "C115": "H120 1.08, C114 1.41, C116 1.44, Fe112 2.23", "C116": "H121 1.08, C117 1.37, C115 1.44", "C117": "H122 1.08, C116 1.37, C113 1.45", "H123": "Fe112 1.70", "H124": "C113 1.40"}, "bader_charges_e": {"Fe112": 1.28, "C113": -0.13, "C114": -0.17, "C115": -0.15, "C116": -0.06, "C117": -0.03, "H123": -0.38, "H124": 0.15}, "moments_muB": {"cell": 4.0, "Fe112": 3.5, "O98": 0.16}, "gap_eV": {"r²SCAN+rVV10": 1.89, "HSE06-D3(BJ)": 4.21}, "dipole_e_Å": 0.23}, {"state": "the path's end", "is": "a minimum", "energy_eV": 0.24, "lengths_Å": {"H124–C113": 1.1, "Fe112–H123": 1.65, "H123–H124": 4.1, "Fe112–C113": 3.1, "Fe112–C114": 2.17, "Fe112–C115": 2.13, "Fe112–C116": 2.94, "Fe112–C117": 3.39}, "bonded_neighbours_Å": {"Fe112": "H123 1.65, O98 1.85, O104 2.18, C115 2.13, C114 2.17", "C113": "H124 1.10, H118 1.10, C117 1.50, C114 1.51", "C114": "H119 1.08, C115 1.40, C113 1.51, Fe112 2.17", "C115": "H120 1.08, C114 1.40, C116 1.46, Fe112 2.13", "C116": "H121 1.08, C117 1.34, C115 1.46", "C117": "H122 1.08, C116 1.34, C113 1.50", "H123": "Fe112 1.65", "H124": "C113 1.10"}, "bader_charges_e": {"Fe112": 1.32, "C113": 0.03, "C114": -0.17, "C115": -0.16, "C116": -0.03, "C117": -0.04, "H123": -0.49, "H124": 0.02}, "moments_muB": {"cell": 4.0, "Fe112": 3.62, "O98": 0.18}, "gap_eV": {"r²SCAN+rVV10": 2.01, "HSE06-D3(BJ)": 3.93}, "dipole_e_Å": 0.3}, {"state": "the surface after the step", "is": "a minimum", "lengths_Å": {"Fe112–H123": 1.62}, "stiff_vibrations_per_cm": [1716], "bonded_neighbours_Å": {"Fe112": "H123 1.62, O98 1.83, O104 2.16", "H123": "Fe112 1.62"}, "bader_charges_e": {"Fe112": 1.21, "H123": -0.48}, "moments_muB": {"cell": 4.0, "Fe112": 3.66, "O98": 0.15}, "gap_eV": {"r²SCAN+rVV10": 1.84, "HSE06-D3(BJ)": 4.48}, "band_edges_from_the_vacuum_eV": {"r²SCAN+rVV10": {"highest_filled": -5.03, "lowest_empty": -3.19}, "HSE06-D3(BJ)": {"highest_filled": -6.51, "lowest_empty": -2.03}}, "dipole_e_Å": -0.18}, {"state": "the leaving gas", "is": "a molecule of C₅H₆", "lengths_Å": {"H124–C113": 1.1}, "bonded_neighbours_Å": {"C113": "H124 1.10, H118 1.10, C117 1.50, C114 1.50", "C114": "H119 1.08, C115 1.35, C113 1.50", "C115": "H120 1.08, C114 1.35, C116 1.46", "C116": "H121 1.08, C117 1.35, C115 1.46", "C117": "H122 1.08, C116 1.35, C113 1.50", "H124": "C113 1.10"}, "bader_charges_e": {"C113": 0.02, "C114": -0.05, "C115": -0.04, "C116": -0.04, "C117": -0.05, "H124": 0.03}, "homo_lumo_gap_eV": {"r²SCAN+rVV10": 4.15, "HSE06-D3(BJ)": 5.0}}]}, "structures": {"about": "Positions in Å of the reacting groups and the atoms that hold them, with the vacuum along +z. The slab is periodic in its plane, so two bonded atoms may be printed a cell apart. The minima and saddles are r²SCAN+rVV10's.", "the path's start": "O98 1.40 11.57 13.74; O104 4.65 11.50 14.14; Fe112 2.52 11.21 15.23; C113 3.77 10.09 16.87; C114 3.01 9.21 16.05; C115 1.63 9.50 16.28; C116 1.56 10.56 17.23; C117 2.88 10.90 17.60; H118 4.85 10.12 16.93; H119 3.40 8.44 15.40; H120 0.80 9.00 15.81; H121 0.65 11.00 17.61; H122 3.16 11.69 18.28; H123 2.50 13.05 15.83; H124 3.23 13.01 15.59", "the saddle": "O98 1.48 11.26 13.86; O104 4.66 11.50 14.12; Fe112 2.68 11.90 15.11; C113 3.97 12.31 17.38; C114 3.51 11.00 16.90; C115 2.11 10.99 17.06; C116 1.72 12.17 17.77; C117 2.84 12.92 18.05; H118 5.01 12.52 17.60; H119 4.14 10.18 16.61; H120 1.46 10.15 16.83; H121 0.70 12.43 18.03; H122 2.86 13.90 18.50; H123 3.05 13.53 15.39; H124 3.70 13.09 16.25", "the path's end": "O98 1.42 11.26 13.85; O104 4.67 11.53 14.13; Fe112 2.72 11.80 15.05; C113 4.43 10.04 16.94; C114 3.15 9.98 16.15; C115 2.18 10.73 16.82; C116 2.82 11.39 17.96; C117 4.11 11.01 18.04; H118 4.66 9.04 17.34; H119 2.94 9.19 15.44; H120 1.11 10.66 16.68; H121 2.32 12.09 18.62; H122 4.83 11.35 18.76; H123 2.74 13.40 15.46; H124 5.32 10.34 16.37"}, "run_times": ["search for the lowest product with the learned potential PET-MAD and D3(BJ), 2 runs (124 to 133 atoms): 331 to 450 s each on 16 vCPUs (Intel Xeon).", "first guesses at the step's saddles with the learned potential PET-MAD and D3(BJ), 2 runs (124 to 133 atoms): 368 to 702 s each on 16 vCPUs (AMD EPYC).", "relaxations with a learned potential, and not DFT, 3 runs (113 to 124 atoms): 33 to 39 s each on one shared H100.", "checks of the proposed structures with the learned potential PET-MAD and D3(BJ), 3 runs (124 to 133 atoms): 86 to 394 s each on 8 vCPUs (AMD EPYC).", "r²SCAN+rVV10 relaxation in our DFT code, with the learned potential PET-MAD choosing the steps, 27 runs (112 to 124 atoms): 32 to 4,270 s each on 16 vCPUs (AMD EPYC, Intel Xeon).", "r²SCAN+rVV10 single point in our DFT code, with a search for lower electronic states, 30 runs (112 to 124 atoms): 43 to 1,296 s each on 16 vCPUs (AMD EPYC, Intel Xeon, Intel Xeon 6975P-C).", "r²SCAN+rVV10 relaxation of a molecule in our DFT code, with the learned potential PET-MAD choosing the steps, 4 runs (2 to 21 atoms): 12 to 92 s each on 8 vCPUs (AMD EPYC, Intel Xeon).", "r²SCAN+rVV10 single point of a molecule in our DFT code, with a search for lower electronic states, 4 runs (2 to 21 atoms): 14 to 186 s each on 8 vCPUs (AMD EPYC, AMD EPYC 9755, Intel Xeon).", "search for the step's paths with the learned potential PET-MAD and D3(BJ) (124 atoms): 4,001 s on 16 vCPUs (AMD EPYC).", "searches for saddles and their ends with a learned potential, and not DFT, 3 runs (124 atoms): 13 to 195 s each on one shared H100.", "turning groups about their bonds, with no energies: 3 s on 4 vCPUs (AMD EPYC).", "r²SCAN+rVV10 search for saddles and their ends in our DFT code, with the learned potential PET-MAD choosing the steps (124 atoms): 3,478 s on 16 vCPUs (AMD EPYC).", "rev-vdW-DF2 single point of a molecule in our DFT code, with a search for lower electronic states, 2 runs (2 to 11 atoms): 13 to 17 s each on 8 vCPUs (AMD EPYC).", "RPBE single point of a molecule in our DFT code, with a search for lower electronic states, 2 runs (2 to 11 atoms): 9 to 10 s each on 8 vCPUs (AMD EPYC).", "HSE06-D3(BJ) single point of a molecule in our DFT code, with a search for lower electronic states, 2 runs (2 to 11 atoms): 14 to 29 s each on 8 vCPUs (AMD EPYC, AMD EPYC 9755).", "ωB97M-V single point of a molecule in our DFT code, with a search for lower electronic states, 2 runs (2 to 11 atoms): 34 to 63 s each on 8 vCPUs (AMD EPYC).", "rev-vdW-DF2 single point in our DFT code, with a search for lower electronic states (122 atoms): 117 s on 16 vCPUs (AMD EPYC).", "RPBE single point in our DFT code, with a search for lower electronic states (122 atoms): 75 s on 16 vCPUs (AMD EPYC).", "HSE06-D3(BJ) single point in our DFT code, with a search for lower electronic states (122 atoms): 24 s on one H100.", "ωB97M-V single point in our DFT code, with a search for lower electronic states (122 atoms): 73 s on one H100.", "rev-vdW-DF2 single points on 4 structures in our DFT code, with a search for lower electronic states (124 atoms): 558 s on 16 vCPUs (Intel Xeon).", "RPBE single points on 4 structures in our DFT code, with a search for lower electronic states (124 atoms): 314 s on 16 vCPUs (Intel Xeon).", "HSE06-D3(BJ) single points on 4 structures in our DFT code, with a search for lower electronic states (124 atoms): 88 s on one H100.", "ωB97M-V single points on 4 structures in our DFT code, with a search for lower electronic states (124 atoms): 206 s on one H100.", "r²SCAN+rVV10 force constants by finite differences in our DFT code, 5 runs (113 to 124 atoms): 649 to 2,160 s each on 16 vCPUs (AMD EPYC, AMD EPYC 9755, Intel Xeon 6975P-C).", "r²SCAN+rVV10 force constants by finite differences in our DFT code, 2 runs (2 to 11 atoms): 28 to 318 s each on 8 vCPUs (AMD EPYC, AMD EPYC 9755)."]}